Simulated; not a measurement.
{"formula": "K3Y3TiSe8", "space_group": "R-3m", "property": "refractive index and optical absorption", "method": {"name": "r²SCAN+rVV10 by independent particles, moved to HSE06's gap, without excitons, local fields, phonons or spin–orbit coupling", "program": "dft", "known_error": "In our tests on 54 crystals with direct gaps over 1.2 eV, it missed the refractive index measured below the gap by 3% on average, while Abbe numbers were about a quarter too high, and absorption near the edge was often only half the measured."}, "notes": ["The onsets share the error of HSE06's gap. In our tests on 150 semiconductors to which it gave 1 to 4 eV, HSE06 missed the measured gap by 0.3 eV on average, and was up to about 1 eV too narrow in ionic ones.", "The remaining notes are on the crystal's structure and ground state.", "The gap in r²SCAN+rVV10 is typically 20 to 30% too narrow, by our tests."], "caution": "Some of these results are doubtful; see the notes after them.", "values": {"refractive_index_at_long_wavelengths": 2.43, "electronic_permittivity": 5.9, "refractive_index_at_589_nm": 2.77, "refractive_index_at_589_nm_by_polarisation": {"across c": 2.9, "along c": 2.53}, "birefringence_at_long_wavelengths": 0.252, "birefringence_at_589_nm": 0.371, "abbe_number": null, "onset_of_direct_absorption_at_1_per_μm_eV": 1.85, "onset_above_band_gap_eV": 0.07, "onset_of_direct_absorption_at_10_per_μm_eV": 2.31, "direct_absorption_at_589_nm_per_μm": 7.5, "efficiency_of_an_ideal_solar_cell_0.5_μm_thick_by_direct_absorption_percent": 25.3}, "structure": {"cell": {"a": 8.102, "c": 23.09}, "sites": [["K", "9d", 0.5, 0, 0.5], ["Y", "9e", 0.5, 0, 0], ["Ti", "3a", 0, 0, 0], ["Se", "6c", 0, 0, 0.2637], ["Se", "18h", 0.154, 0.846, 0.065]], "relaxed_in": "r²SCAN+rVV10", "starting_structure": "a calculated one from the Alexandria database"}, "ground_state": {"method": "r²SCAN+rVV10", "program": "dft", "energy_above_hull_meV_per_atom": 49, "magnetic_order": "none"}, "notes_on_the_results": {"notes": ["Every transition is moved up by 0.66 eV, which makes the least direct gap 1.78 eV, as in HSE06. That is also its band gap.", "The transition across r²SCAN+rVV10's least direct gap, at Γ, is weak: its Kane energy 2|p|²/m is 0.10 eV, as a mean over polarisations (0.15 across c and 0.00 along c). That is summed over the 2 transitions within about 0.03 eV of the lowest. The first transition at that point whose mean Kane energy is 1 eV or more lies 0.96 eV higher.", "Some polarisation reaches 1 per μm at 1.84 eV, and at 2.22 eV all of them do, a spread of 0.37 eV. By axis, it is first reached at 1.84 eV across c and 2.22 eV along c.", "Up to 9 eV, the mean ε₂, smoothed by 0.1 eV, has peaks of 3.8 at 2.8 eV, 5.4 at 3.7 eV, 5.0 at 5.2 eV and 6.2 at 7.4 eV.", "Light of 589 nm lies above the direct gap, so the index there is the real part of a complex one, which we haven't tested and which can change fast with the wavelength. The mean index doesn't rise from 656 nm to 486, where it is 2.92 and 2.65, so it has no Abbe number.", "Sunlight (AM1.5G) offers 20.1 mA/cm² above the band gap of 1.78 eV, of which a film 500 nm thick on a mirror, with no reflection at its front, absorbs 18.5. With only the radiative loss of a perfect absorber with that gap, a film's efficiency would be 25.3%.", "Spin–orbit coupling, which is left out, narrows the least direct gap by 0.15 eV, and may move the onsets by as much. The absorption at 589 nm could then be much stronger."]}, "run_times": {"this_property": ["HSE06 single point with band energies (15 atoms, 50 k-points, bands at 2 k-points): 29 s on 16 vCPUs (AMD EPYC).", "r²SCAN+rVV10 single point with independent-particle optics (15 atoms, 50 k-points, 198 bands, k·p interpolation between the k-points): 41 s on 4 vCPUs (AMD EPYC).", "r²SCAN+rVV10 single point with independent-particle optics (15 atoms, 50 k-points, 1 k-point for the optics, 44 empty bands): 25 s on 4 vCPUs (AMD EPYC).", "Together these used 12 vCPU-minutes."]}}